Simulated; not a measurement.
{"formula": "CoPdIn2", "space_group": "P4/mmm", "property": "electric field gradients and quadrupole couplings", "method": {"name": "r²SCAN", "program": "our DFT code", "known_error": "In our tests on 74 crystals, none a known magnet or with a U, 83 quadrupole couplings lay typically 10% from the measured ones, but small ones can be far off, and in four salts with nearly degenerate d orbitals Fe's Mössbauer splittings were mostly 1.6 to 3 times too large."}, "notes": ["The gradients are for atoms at rest. Vzz is the tensor's principal value of largest size. A coupling is the size of eQVzz/h, for the isotope's tabulated quadrupole moment Q (Stone, IAEA, INDC(NDS)-0833, 2021).", "Spin–orbit coupling is left out, which can move the gradients at and beside In. In our tests it moved some heavy elements' by next to nothing, and Bi's in Bi₂Se₃ by over half.", "The gradient at Pd is what is left of large parts that cancel. In our repeats of gradients over 0.3 × 10²¹ V/m² that passed our other checks, our DFT code's and VASP's sizes differed by over a quarter at 3 of 36 sites of Pd and 12 of 55 of Pt.", "The gradients are those of the magnetic state, whose order, uneven filling of the orbitals or slight distortion can give a site a gradient or an asymmetry that the structure's symmetry forbids. Where it makes a site's atoms differ, the largest is given. An NQR line leaves out the hyperfine field of that order, which would split it.", "The remaining notes are on the crystal's structure and ground state.", "r²SCAN puts the magnetic metals Cr, Fe and Co too low in energy beside many of their compounds, so one that has been made can seem unstable, most of all where that element is among its competing phases.", "r²SCAN can give a metal moments that are too large, or that the real one lacks, and can choose the wrong order."], "caution": "Some of these results are doubtful; see the notes after them.", "structure": {"cell": {"a": 3.2, "c": 6.413}, "sites": [["Co", "1a", 0, 0, 0], ["Pd", "1b", 0, 0, 0.5], ["In", "2h", 0.5, 0.5, 0.2367]], "relaxed_in": "r²SCAN", "starting_structure": "a calculated one from the Alexandria database"}, "values": {"sites": {"Co": {"Vzz_1e21_V_per_m2": 3.5, "asymmetry": 0.0, "isotope": "59Co", "quadrupole_coupling_size_MHz": 35.6, "highest_NQR_line_MHz": 7.62}, "Pd": {"Vzz_1e21_V_per_m2": -0.5, "asymmetry": 0.0, "isotope": "105Pd", "quadrupole_coupling_size_MHz": 8.02, "highest_NQR_line_MHz": 2.41}, "In": {"Vzz_1e21_V_per_m2": 0.57, "asymmetry": 0.0, "Vzz_axis": "along c (towards a neighbouring In)", "isotope": "115In", "quadrupole_coupling_size_MHz": 10.6, "highest_NQR_line_MHz": 1.76}}}, "ground_state": {"method": "r²SCAN", "program": "our DFT code", "energy_above_hull_meV_per_atom": 164, "magnetic_order": "ferromagnetic"}, "notes_on_the_results": {"notes": ["By Löwdin's projections, In's p orbital along the axis of Vzz holds 0.76 electrons, and the two across it 0.78 each on average. These counts move charge from anions to cations, so they compare only between sites with like neighbours, and to about 0.03 electron. In our tests an imbalance of under 0.2 electron followed the gradient poorly.", "At Co and Pd, a coarser mesh of k-points may change the gradient by up to a quarter, or by 0.04 × 10²¹ V/m² where it is small."]}, "run_times": {"this_property": ["Our DFT code, r²SCAN single point with electric field gradients, 2 runs (4 atoms, spin-polarised): 47 s (5,832 k-points) and 78 s (15,000 k-points) on 16 vCPUs (Intel Xeon).", "Our DFT code, r²SCAN single point (4 atoms, 3,456 k-points, spin-polarised): 1.7 min on 4 vCPUs (Intel Xeon).", "Together these used 40 vCPU-minutes."]}}